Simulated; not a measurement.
{"formula": "Ba5Cr5O14", "space_group": "P-3m1", "property": "surface energy and work function", "of": {"face": "(1 0 -1 0)", "termination": "O (out of Ba2CrO2), with Ba2CrO (out of Ba2CrO2) at 1.64 Å and O at 1.80 Å beneath it as cut"}, "method": {"name": "r²SCAN on a slab", "program": "dft", "known_error": "In our r²SCAN tests on four faces of Fe and Ni, work functions were 0.25 to 1.0 eV too low, and Fe's mean surface energy matched measurement; other magnets' are untested."}, "notes": ["The slab was started in the crystal's magnetic order, and no other was tried at the face.", "The surface stress is rough: in our test on one face of a metal, it went from 0.8 to 1.9 N/m with the mesh and the thickness.", "The moments are sizes, for each element's outermost atoms, however deep those lie. Each is within a sphere whose radius is about 0.4 of its atom's shortest bond, so a change in that bond at the face changes the value by that alone.", "The cut isn't flat, but goes round some atoms.", "The cut breaks 29.2 Ba–O (2.66 to 3.31 Å) and 2.9 Cr–O (2.07 Å) bonds per nm², for the two new faces together.", "The slab's atoms weren't shaken in DFT, so any distortion that orders the orbitals at the face may have been missed. In our tests with a U on six faces whose ions have a choice of orbitals, shaking lowered two surface energies, by 12 and 23%.", "The slab is bare and stoichiometric. A learned potential (PET-OMat) chose its cut and starting positions, from which r²SCAN relaxed it. A reconstruction may have been missed, and no other thickness was tried.", "The remaining notes are on the crystal's structure and ground state.", "Without a U, r²SCAN can turn an insulating oxide or halide with moments into a metal.", "r²SCAN can give a metal moments that are too large, or that the real one lacks, and can choose the wrong order."], "caution": "Some of these results are doubtful; see the notes after them.", "structure": {"cell": {"a": 5.73, "c": 11.968}, "sites": [["Ba", "1a", 0, 0, 0], ["Ba", "2d", "1/3", "2/3", 0.2326], ["Ba", "2d", "1/3", "2/3", 0.5738], ["Cr", "1b", 0, 0, 0.5], ["Cr", "2c", 0, 0, 0.292], ["Cr", "2d", "1/3", "2/3", 0.8652], ["O", "2d", "1/3", "2/3", 0.0055], ["O", "6i", 0.1511, 0.8489, 0.3953], ["O", "6i", 0.1677, 0.8323, 0.8102]], "relaxed_in": "r²SCAN", "starting_structure": "a calculated one from the Materials Project", "slab": {"atoms": 72, "thickness_A": 14.9, "surface_cell": {"a": 5.73, "b": 11.97, "gamma": 90.0}}}, "values": {"surface_energy_J_per_m2": 0.88, "work_function_eV": 3.32, "tensile_surface_stress_averaged_over_directions_N_per_m": 0.6, "outer_atoms_move_out_from_slab_middle_A": {"O": -0.36}, "moment_within_spheres_of_topmost_atoms_μB": {"Cr": 0.52}, "their_moment_within_spheres_in_the_crystal_μB": {"Cr": 1.16}}, "ground_state": {"method": "r²SCAN", "program": "dft", "energy_above_hull_meV_per_atom": 0, "magnetic_order": "ferrimagnetic", "kind_of_order_is_decided_in_this_method": false}, "notes_on_the_results": {"notes": ["Those differ slightly, which adds to the error of any difference between the runs, and can by itself fail a check.", "In r²SCAN+U (U = 1 eV on Cr) the crystal has a gap of 0.21 eV. Here it's relaxed and cut without the U, which our slabs keep only for closed shells, or for magnets with a clear gap. The slab's d or f electrons may still have settled in other orbitals than the crystal's, which isn't checked directly.", "Another cut of this face gives 1.04 J/m².", "The remaining notes are on the crystal's structure and ground state.", "The ground state's Fermi level lies about 0.1 eV below a gap of about 1.5 eV, with 1 hole between them for every 24 atoms. A functional without exact exchange, or a high symmetry, can spread out a carrier that the real crystal traps."]}, "run_times": {"this_property": ["The learned potential PET-OMat, first guess at the structure, which DFT may not use (24 atoms): 14 s on 4 vCPUs (AMD EPYC).", "The learned potential PET-OMat, screening and relaxations of candidate slabs, 5 runs: from 76 s (at most 96 atoms, 1 face) to 4.3 min (at most 96 atoms, 11 faces) on 16 vCPUs, summing to 15 min.", "r²SCAN relaxation in a fixed cell, 3 runs (72 atoms, spin-polarised, cell with vacuum): from 3.7 min (28 k-points, 7 steps) to 8.1 min (21 k-points, 7 steps) on 16 vCPUs (AMD EPYC), summing to 17 min.", "r²SCAN single point, 6 runs (spin-polarised): from 38 s (24 atoms, 600 k-points) to 9.0 min (72 atoms, 50 k-points, cell with vacuum) on 16 vCPUs (AMD EPYC), summing to 22 min.", "r²SCAN relaxation in a fixed cell (24 atoms, 49 k-points, spin-polarised, cell with vacuum, 7 steps): 4.0 min on 16 vCPUs (AMD EPYC).", "r²SCAN single point (24 atoms, 100 k-points, spin-polarised, cell with vacuum): 78 s on 16 vCPUs (AMD EPYC).", "Together these used 16 vCPU-hours.", "These runs were for 4 cuts of its faces together."]}}